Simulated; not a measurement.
{"property": "XPS core-level shifts at a defect", "host": "crystalline InGaZnO₄, with Ga and Zn ordered in rows", "formula": "InGaZnO4", "space_group": "P2/m", "defect": "Li on a site of Zn next to Si on a site of Ga", "symbol": "Li_Zn–Si_Ga(0)", "charge": 0, "series": ["Core-level shifts of Li in crystalline InGaZnO₄, with Ga and Zn ordered in rows", "Core-level shifts of Si in crystalline InGaZnO₄, with Ga and Zn ordered in rows", "Core-level shifts of the host's atoms around a guest on a site of Zn next to Si on a site of Ga in crystalline InGaZnO₄, with Ga and Zn ordered in rows"], "method": "Every value is calculated by DFT, and not measured, in the plane-wave PAW program VASP 6.6.1. The cell has 168 sites, on a lattice from r²SCAN in our DFT code, with one mean-value k-point, a cutoff of 410 eV, a finer grid for the density than usual and the PAW files Ga_d_GW, In_d, Li_GW, O, Si_GW and Zn. The start is the lowest state of this charge in an earlier search of many sites, shapes and spins, in r²SCAN and HSE06. Its relaxation is in the meta-GGA r²SCAN, as a closed shell. That state's bonds, charges and core levels are used to choose at most three atoms, within 5.5 Å of the defect. On that structure, r²SCAN, the screened hybrid HSE06 and the GGA PBEsol give each one's binding energy as the difference of two total energies (ΔSCF), without and with a whole core hole. Its electron leaves the cell, the valence electrons relax, and the atoms and the other core electrons are held. The hole has no spin, and there is no spin–orbit coupling. Such an energy holds a constant of the PAW file, so only its shift is given, from a reference in the same supercell. Our own code aligns each cell with the perfect one by its far atoms' core levels, and takes out the potential of a charged defect's images, as Kumagai and Oba's point charges (Phys. Rev. B 89, 195205) in the crystal's calculated static permittivity. Bader charges are from critic2, with the smooth valence density summed in the whole density's basins, so they can differ from all-electron ones. The warm-ups start from neutral atoms' density, which in a charged cell draws a harmless warning from VASP's mixer (BRMIX).", "definitions": "A positive shift is to a higher binding energy. It's that between two peaks of one sample, with one Fermi level, in the limit of few defects. A defect that moves the Fermi level also moves all the peaks together, which isn't counted. A charged defect's own potential is counted, with no screening by free carriers or by a nearby defect of the other sign. The initial-state part is from the Kohn–Sham core level in the ground state, and the screening part is the rest, which is negative where the electrons screen the hole better than at the reference. The final state is the one that an SCF with a closed shell reached, and there are no satellites, widths or intensities. Few atoms lie beside a dilute defect, so a shift doesn't show that its peak could be seen. A small v is a vacancy.", "lab_check": "This method missed its lab check, whose mark was a mean miss of 25%. On 36 shifts of a host's atom with one or two known bonds changed, r²SCAN's mean miss was 0.63 eV, or 56% of the measured shifts' mean size (59% in HSE06 and 52% in PBEsol). Of the 34 that were measured at 0.3 eV or more, it gave 33 the right sign and 1 almost no shift, but it gave the smaller shift of Si–H in silicon the wrong sign. All are lines of O, C, Si, Ge or As, so no metal's line was checked, and none was measured at a lone defect in a bulk crystal. They are of the same bond at a surface, at an interface or in a film, where its strain, screening and charge differ. Our shift was too large in 13 of the 14 where our defect was charged (mostly O–H), and too small in 15 of the 22 where it was neutral. On 6 shifts between two forms of a guest, mostly in heavily doped or implanted samples, r²SCAN's mean miss was 2.55 eV (89%), with every sign right. Most of that miss is from two shifts in SiO₂ between forms of opposite charge, which it made about 2.5 times too large.", "known_error": "In our tests in r²SCAN, a cell about twice as large moved 35 shifts at 16 charged defects by a mean 0.02 eV (1.5% of their mean size) and at most 0.08, and 12 shifts at 6 neutral ones by a mean 0.04 eV (6%) and at most 0.15, at a deep defect in silicon. A cutoff of 600 eV with harder PAW files for the light elements moved 20 shifts by a mean 0.01 eV (0.7%). Like atoms' core levels in the perfect cells differ by up to 0.04 eV, and mostly by under 0.01, so a shift of under 0.1 eV means little. Searching 61 defects again, with three times the random moves, found a lower state at 7 of their 183 stable charges (4%).", "notes": ["In our tests on a few gas molecules, the frozen core of this PAW file for Si made Si 2p shifts about 10% larger than all-electron ΔSCF's in PySCF with bonds to F or Cl, and about 20% with bonds to O."], "lines": [{"line": "Li 1s", "atom": "Li1", "which": "the defect's own Li", "neighbours_in_r²SCAN": "5 O at 1.95 to 2.41 Å", "Bader_charge_in_r²SCAN_e": 0.87, "against": "the line of Li_Zn(-1) in the same crystal", "shift_eV": {"r²SCAN": 0.6, "HSE06": 0.62, "PBEsol": 0.58}, "agreement_between_methods": "The three methods agree on the sign. They span 0.04 eV, or 7% of their mean size.", "parts_in_r²SCAN_eV": {"initial_state": 0.54, "screening": 0.06}, "alignment_and_images_included_in_r²SCAN_eV": 0.28, "reference_sites_in_r²SCAN": [{"neighbours": "5 O at 1.95 to 2.45 Å", "Bader_charge_e": 0.86}]}, {"line": "Si 2p", "atom": "Si2", "which": "the defect's own Si", "neighbours_in_r²SCAN": "4 O at 1.64 to 1.68 Å", "Bader_charge_in_r²SCAN_e": 3.2, "against": "the line of Si_Ga(+1) in the same crystal", "shift_eV": {"r²SCAN": -0.41, "HSE06": -0.42, "PBEsol": -0.4}, "agreement_between_methods": "The three methods agree on the sign. They span 0.02 eV, or 5% of their mean size.", "parts_in_r²SCAN_eV": {"initial_state": -0.43, "screening": 0.02}, "alignment_and_images_included_in_r²SCAN_eV": -0.32, "reference_sites_in_r²SCAN": [{"neighbours": "4 O at 1.64 to 1.67 Å", "Bader_charge_e": 3.2}]}, {"line": "O 1s", "atom": "O3", "which": "the O whose bonds the defect changes most, or one of several such, which is on or near a site of its own, 1.6 Å from the nearest part of the defect", "neighbours_in_r²SCAN": "1 Si at 1.64 Å, 1 Ga at 1.95 Å and 1 Li at 2.19 Å", "Bader_charge_in_r²SCAN_e": -1.52, "against": "the line of O on the same kind of site in the perfect crystal", "shift_eV": {"r²SCAN": 0.39, "HSE06": 0.37, "PBEsol": 0.3}, "shift_from_the_mean_line_of_all_its_sites_eV": {"r²SCAN": 0.65, "HSE06": 0.64, "PBEsol": 0.57}, "agreement_between_methods": "The three methods agree on the sign. They span 0.09 eV, or 25% of their mean size.", "parts_in_r²SCAN_eV": {"initial_state": -0.08, "screening": 0.47}, "alignment_and_images_included_in_r²SCAN_eV": -0.04, "reference_sites_in_r²SCAN": [{"share": 0.25, "neighbours": "2 Ga at 1.88 to 2.15 Å and 2 Zn at 1.97 to 1.98 Å", "Bader_charge_e": -1.3, "shift_from_the_mean_eV": 0.07}, {"is_this_atom's": true, "share": 0.25, "neighbours": "2 Ga at 1.89 to 1.90 Å and 2 Zn at 1.99 to 2.34 Å", "Bader_charge_e": -1.3, "shift_from_the_mean_eV": 0.27}, {"share": 0.25, "neighbours": "1 Zn at 1.98 Å and 3 In at 2.15 to 2.17 Å", "Bader_charge_e": -1.28, "shift_from_the_mean_eV": -0.24}, {"share": 0.25, "neighbours": "1 Ga at 1.94 Å and 3 In at 2.21 to 2.23 Å", "Bader_charge_e": -1.3, "shift_from_the_mean_eV": -0.1}]}], "structure_in_r²SCAN": {"shape": "One Li lies on a 5-fold site of Zn, with 5 O at 1.95 to 2.41 Å. One Si lies on a 5-fold site of Ga, with 4 O at 1.64 to 1.68 Å. Those two atoms are 3.34 Å apart.", "largest_force_eV_per_Å": 0.03, "triplet_above_the_closed_shell_at_this_structure_and_k_point_eV": 2.62, "nearest_and_most_shifted_atoms": {"columns": "atom, x, y and z (Å from the defect's middle), Bader charge (e), and initial-state shift (eV; Ga 2p, Li 1s, O 1s, Si 2p and Zn 2p) from its own site in the perfect crystal, or for one of the defect's own atoms from its reference", "rows": ["Li1 0.862 1.427 0.100 +0.87 +0.54", "Si2 -0.862 -1.426 -0.099 +3.20 -0.43", "O3 -0.912 0.166 0.303 -1.52 -0.08", "O4 -2.233 -2.251 0.280 -1.51 +0.17", "O5 0.531 -2.264 0.293 -1.49 +0.40", "O6 -0.825 -1.425 -1.779 -1.49 +0.38", "O7 2.543 0.546 0.540 -1.32 -0.56", "O8 0.793 1.419 -1.862 -1.29 -0.48", "O9 0.891 3.353 0.551 -1.32 -0.60", "O10 0.874 1.455 2.514 -1.31 -0.37", "O11 -0.881 -1.469 2.534 -1.29 -0.45", "Ga12 2.502 0.517 2.599 +1.93 -0.19", "Ga13 0.867 3.339 2.602 +1.93 -0.25", "Zn14 2.437 -1.349 0.134 +1.33 +0.14", "Ga15 -2.446 1.357 0.182 +1.94 +0.16", "Zn16 -4.101 -1.451 0.100 +1.34 +0.19", "Ga17 0.763 -4.236 0.174 +1.93 +0.31"]}, "references": {"Li_Zn(-1)": "One Li lies on a 5-fold site of Zn, with 5 O at 1.95 to 2.45 Å.", "Si_Ga(+1)": "One Si lies 0.30 Å from a 5-fold site of Ga, with 4 O at 1.64 to 1.67 Å."}, "primitive_cell_Å": ["6.6346 0.0248 0.0275", "-1.6479 2.8543 0.0000", "1.6985 0.9806 8.6074"], "supercell_matrix": [[-2, -3, 1], [0, 3, -1], [-1, -3, -1]], "nearest_image_Å": 13.2}, "run_times": ["r²SCAN relaxation in VASP, with core levels and a triplet's single point, 3 runs (168 atoms): 1,553 to 7,432 s each on 16 vCPUs (AMD EPYC, Intel Xeon).", "r²SCAN relaxation of the perfect cell in VASP, with core levels (168 atoms): 1,183 s on 16 vCPUs (AMD EPYC).", "r²SCAN single point in VASP, and its Bader charges in critic2, 4 runs (168 atoms): 760 to 2,211 s each on 16 vCPUs (AMD EPYC, Intel Xeon).", "r²SCAN single points without a core hole and with each, in VASP, from a semilocal warm-up, 4 runs (168 atoms): 2,365 to 4,838 s each on 16 vCPUs (AMD EPYC).", "HSE06 single point without a core hole, in VASP, from a semilocal warm-up, 4 runs (168 atoms): 2,686 to 4,687 s each on 16 vCPUs (AMD EPYC, Intel Xeon).", "HSE06 single point with a core hole, in VASP, from a semilocal warm-up, 9 runs (168 atoms): 2,546 to 4,099 s each on 16 vCPUs (AMD EPYC, Intel Xeon).", "PBEsol single points without a core hole and with each, in VASP, from a semilocal warm-up, 4 runs (168 atoms): 633 to 3,202 s each on 16 vCPUs (AMD EPYC, Intel Xeon).", "PBEsol single point without a core hole, in VASP, from a semilocal warm-up (168 atoms): 293 s on 16 vCPUs (AMD EPYC)."]}